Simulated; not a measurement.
{"material": "amorphous SiO₂/largely crystalline HfO₂ with an oxide layer of 75% Zr and 25% Pr", "family": "dipole layers between amorphous silica and largely crystalline hafnia", "design": {"dopant": "Pr", "codopant": "Zr", "share": 75}, "added_cations_1e14_per_cm2": {"Pr": 1.81, "Zr": 5.44}, "method": "Learned potentials made this structure. NEP89 quenched the two films, and PET-MAD relaxed them, and then, with every mass set to 25 u, melted the middle of the stack at 5000 K, held it at 3200 K for 4.5 ps, cooled it to 1400 K in 9 ps and then to 100 K, and relaxed it. r²SCAN in our DFT code at 500 eV (PAW, Γ point, dipole correction) then relaxed it for up to 12 steps, towards 0.12 eV/Å. Atoms tagged 0 stayed where the potentials put them, and those tagged 2 moved as one body. The undoped stacks' and crystalline oxides' values were calculated beforehand in our DFT code, with the same PAW files. A threshold shift is the vacuum step of a blank, which is the same stack with a layer of HfO₂, less this stack's. The learned potential is poor for open 4f shells, so it melted La in place of Pr, and only the DFT relaxation tells the two apart. There Pr is trivalent, with its 4f electrons held in the core, so their levels are left out of the gap.", "check_against_measurements": "This method missed its check: for six elements, differences between mean shifts were 0.32 V off, where 0.25 was allowed and predicting no change gives 0.44. That supports a large change's direction, and not its size. The other quantities are unchecked. No measured shift was compared for Pr. No measured shift was compared for Zr.", "limits": "There is no silicon channel, gate metal or fixed charge, and the layer was put at the interface by hand. The potentials have no explicit long-range electrostatics. PET-MAD's energies favour large dipoles more than r²SCAN's do, so it probably exaggerates differences between layers. The slab's free faces can set its gap. The melt's height is fixed by an assumed volume for each oxide, which the added thickness mostly repeats.", "note": "This is one small glass. Its step scatters from glass to glass by 0.6 to 1.2 V, depending on the layer, so only the mean of many is a prediction. A state's shares are as our DFT code divides it among the atoms, and another division would give other shares.", "caution": "Some of these results are doubtful; see the notes after them.", "zero_of_the_shifts": "The blank only adds HfO₂ to HfO₂, which should shift nothing, yet its vacuum step lies 0.26 ± 0.05 V from that of the stack with no layer, for an unknown cause. So the zero of these shifts is unsure by about that much, and those from the blank were mostly more negative than the measured ones.", "threshold_shift_of_all_cells_V": {"mean": -0.261, "standard_error": 0.068, "cells": 128, "mean_from_the_stack_with_no_layer": 0.004}, "r2SCAN": {"vacuum_step_hafnia_less_silica_eV": -0.809, "slab_gap_eV": 4.258, "highest_filled_state_shares": {"O": 0.95, "Si": 0.0, "Hf": 0.02, "Zr": 0.02, "Pr": 0.01}, "lowest_empty_state_shares": {"O": 0.39, "Si": 0.01, "Hf": 0.21, "Zr": 0.37, "Pr": 0.02}, "threshold_shift_V": -0.78, "largest_force_left_eV_per_angstrom": 0.977, "dopants": {"Pr": {"effective_coordination_number": 5.88, "oxygen_bond_angstrom": 2.411, "share_of_its_oxygens_on_Si": 0.14, "share_of_its_oxygens_on_Hf": 0.71}, "Zr": {"effective_coordination_number": 5.07, "oxygen_bond_angstrom": 2.074, "share_of_its_oxygens_on_Si": 0.19, "share_of_its_oxygens_on_Hf": 0.74}}, "Si_O_Si_bridges": 44, "oxygens_on_one_Si": 8, "O_O_bonds": 0}, "structure_from_the_learned_potentials": {"cell_angstrom": [10.5, 10.5, 29.0], "elements": "O Si O O Si O O O O O O O Si Si O O Si Si O O Si O O O O O O Si Si O Si Si O Si Si Si O Si O O O Si Si O O O O O Si Si O O Si Si O O O O O O Si O O O O Si O O O O Si O O O O Hf O O Hf O O O O O O O Hf O O O O O O Hf O O O O Hf O O O Hf Hf O O Hf Hf O O O O O O O O Hf O Hf O Hf Hf O Hf O Hf O Hf O Hf Hf O Hf O O Hf O Hf Hf O O Hf O Hf O O Zr Zr O Zr O Zr O O O O Zr O O Zr O Pr Pr O O O O", "tags": "11101010001001110000010010011111101100010101111100010010000101001011001012222211221111222121212211221211112221111112122212222121211121212221121111111111111111111111111", "positions_angstrom": [[2.199, 5.518, 9.868], [3.89, 0.657, 13.889], [10.26, 1.975, 10.913], [10.174, 3.996, 5.11], [7.191, 3.685, 12.777], [6.128, 1.006, 5.588], [5.646, 1.182, 10.116], [4.032, 7.667, 8.212], [0.287, 7.834, 7.426], [8.171, 8.088, 7.776], [5.66, 4.242, 12.585], [9.475, 1.37, 5.502], [5.433, 10.312, 6.483], [3.141, 4.27, 9.397], [2.051, 8.146, 10.186], [8.487, 0.43, 11.968], [9.619, 8.668, 8.176], [2.504, 10.096, 6.744], [2.319, 4.42, 5.489], [2.261, 8.677, 5.942], [0.765, 8.012, 5.882], [7.001, 7.11, 9.838], [1.303, 0.606, 6.371], [10.314, 9.224, 5.271], [9.961, 8.456, 9.772], [5.412, 8.695, 6.165], [7.575, 3.194, 5.412], [1.84, 5.578, 11.449], [5.195, 10.438, 11.082], [4.5, 4.506, 10.281], [6.711, 7.693, 11.322], [8.632, 1.645, 10.934], [10.234, 4.179, 9.679], [4.936, 7.294, 6.908], [4.748, 5.267, 11.738], [0.694, 3.239, 10.567], [6.409, 2.52, 7.715], [6.594, 1.3, 8.776], [6.242, 6.45, 7.355], [2.16, 2.991, 9.842], [8.523, 5.543, 8.334], [0.611, 8.199, 10.929], [10.264, 0.127, 6.155], [8.095, 1.311, 9.419], [1.031, 4.185, 11.893], [9.421, 3.919, 15.837], [3.444, 2.104, 14.514], [6.322, 9.29, 11.358], [9.132, 2.937, 5.819], [0.816, 5.0, 5.743], [6.099, 10.469, 7.965], [4.122, 9.53, 10.298], [6.217, 2.586, 6.089], [9.75, 4.507, 8.208], [1.442, 3.909, 16.222], [9.269, 3.171, 7.423], [0.504, 5.069, 7.341], [4.152, 6.164, 6.031], [0.719, 6.55, 5.178], [4.734, 0.628, 12.477], [3.755, 4.588, 6.262], [3.222, 5.578, 12.296], [2.544, 9.824, 8.336], [3.454, 4.271, 7.825], [0.278, 9.204, 12.149], [7.463, 6.754, 8.347], [5.473, 6.725, 11.779], [8.232, 4.896, 12.887], [3.888, 0.28, 6.342], [4.923, 3.544, 5.763], [3.239, 8.714, 9.251], [9.679, 10.195, 7.618], [1.546, 0.525, 16.03], [2.729, 2.426, 21.87], [0.004, 2.418, 22.064], [4.133, 7.668, 22.36], [2.762, 0.669, 23.82], [8.013, 0.67, 23.821], [7.959, 2.59, 19.76], [0.817, 9.71, 19.02], [10.497, 5.914, 22.069], [8.007, 4.169, 23.835], [1.425, 4.293, 19.502], [3.432, 8.58, 18.018], [2.589, 10.252, 13.63], [3.996, 7.674, 20.286], [9.38, 4.165, 22.36], [2.757, 4.166, 23.83], [0.323, 0.663, 23.879], [9.024, 2.748, 18.011], [2.721, 5.912, 21.872], [9.258, 7.722, 20.18], [7.971, 5.912, 21.874], [8.044, 5.948, 19.705], [7.98, 2.428, 21.874], [0.004, 9.413, 22.061], [6.243, 9.575, 18.445], [1.485, 7.494, 20.059], [1.471, 2.417, 23.452], [8.01, 7.666, 23.825], [7.694, 2.842, 11.477], [5.569, 7.672, 23.89], [2.506, 2.276, 16.264], [1.216, 9.352, 14.724], [4.38, 5.695, 15.543], [9.188, 4.22, 20.25], [4.133, 4.169, 22.359], [6.722, 2.42, 23.457], [5.25, 9.417, 22.068], [3.911, 4.047, 20.185], [8.747, 0.653, 20.047], [1.676, 6.31, 17.786], [4.275, 5.859, 18.326], [0.403, 8.519, 16.644], [7.644, 0.868, 16.492], [0.319, 7.666, 23.884], [6.249, 6.033, 16.128], [5.573, 0.669, 23.882], [9.385, 7.664, 22.357], [5.566, 4.169, 23.888], [7.864, 9.285, 19.71], [4.139, 0.671, 22.356], [2.758, 7.666, 23.827], [6.717, 5.918, 23.46], [5.254, 2.421, 22.067], [5.301, 3.848, 18.563], [5.247, 5.92, 22.073], [2.611, 9.295, 19.733], [2.728, 9.416, 21.871], [2.668, 5.889, 19.663], [0.182, 7.703, 18.534], [5.378, 7.881, 16.536], [1.47, 9.413, 23.452], [9.573, 5.935, 18.208], [7.98, 9.416, 21.872], [2.564, 2.503, 19.648], [0.316, 4.164, 23.886], [9.39, 0.665, 22.354], [6.72, 9.418, 23.454], [3.378, 0.668, 20.099], [6.314, 4.063, 16.758], [1.466, 5.913, 23.456], [8.071, 6.363, 15.407], [5.334, 7.719, 18.706], [6.734, 7.642, 20.172], [4.833, 0.084, 15.124], [3.219, 6.996, 16.475], [7.782, 2.831, 16.07], [7.424, 9.049, 14.933], [0.13, 4.139, 17.769], [6.717, 4.403, 19.861], [8.908, 9.363, 13.036], [8.021, 7.718, 12.259], [2.362, 7.752, 14.951], [1.16, 2.137, 18.209], [10.118, 7.696, 14.24], [6.236, 9.921, 16.28], [8.784, 8.863, 17.908], [3.69, 2.677, 17.901], [8.987, 8.118, 15.843], [9.752, 10.082, 14.807], [9.982, 5.362, 13.988], [10.131, 0.473, 17.437], [0.698, 6.707, 11.697], [6.845, 6.383, 18.027], [6.282, 2.146, 18.835], [7.235, 2.824, 14.16]]}, "structure_after_r2SCAN": {"cell_angstrom": [10.5, 10.5, 29.0], "elements": "O Si O O Si O O O O O O O Si Si O O Si Si O O Si O O O O O O Si Si O Si Si O Si Si Si O Si O O O Si Si O O O O O Si Si O O Si Si O O O O O O Si O O O O Si O O O O Si O O O O Hf O O Hf O O O O O O O Hf O O O O O O Hf O O O O Hf O O O Hf Hf O O Hf Hf O O O O O O O O Hf O Hf O Hf Hf O Hf O Hf O Hf O Hf Hf O Hf O O Hf O Hf Hf O O Hf O Hf O O Zr Zr O Zr O Zr O O O O Zr O O Zr O Pr Pr O O O O", "tags": "11101010001001110000010010011111101100010101111100010010000101001011001012222211221111222121212211221211112221111112122212222121211121212221121111111111111111111111111", "positions_angstrom": [[2.142, 5.472, 9.828], [3.987, 0.505, 13.708], [10.222, 1.954, 10.935], [10.174, 3.996, 5.11], [6.875, 3.39, 12.919], [6.128, 1.006, 5.588], [5.734, 1.084, 10.141], [4.032, 7.667, 8.212], [0.287, 7.834, 7.426], [8.171, 8.088, 7.776], [5.336, 3.842, 12.576], [9.475, 1.37, 5.502], [5.433, 10.312, 6.483], [3.088, 4.227, 9.378], [2.081, 8.142, 10.174], [8.382, 0.373, 11.793], [9.619, 8.668, 8.176], [2.504, 10.096, 6.744], [2.319, 4.42, 5.489], [2.261, 8.677, 5.942], [0.765, 8.012, 5.882], [6.908, 7.007, 9.802], [1.303, 0.606, 6.371], [10.314, 9.224, 5.271], [9.96, 8.471, 9.767], [5.412, 8.695, 6.165], [7.575, 3.194, 5.412], [1.777, 5.548, 11.404], [5.352, 10.276, 11.056], [4.434, 4.416, 10.267], [6.737, 7.44, 11.342], [8.589, 1.69, 10.916], [10.188, 4.155, 9.686], [4.936, 7.294, 6.908], [4.658, 5.07, 11.772], [0.656, 3.2, 10.555], [6.409, 2.52, 7.715], [6.594, 1.3, 8.776], [6.242, 6.45, 7.355], [2.102, 2.951, 9.805], [8.523, 5.543, 8.334], [0.637, 8.188, 10.886], [10.264, 0.127, 6.155], [8.106, 1.434, 9.372], [0.95, 4.169, 11.874], [9.343, 3.714, 15.634], [3.581, 1.978, 14.234], [6.409, 9.062, 11.421], [9.132, 2.937, 5.819], [0.816, 5.0, 5.743], [6.099, 10.469, 7.965], [4.244, 9.448, 10.246], [6.217, 2.586, 6.089], [9.75, 4.507, 8.208], [1.467, 3.723, 15.824], [9.269, 3.171, 7.423], [0.504, 5.069, 7.341], [4.152, 6.164, 6.031], [0.719, 6.55, 5.178], [5.019, 0.49, 12.448], [3.755, 4.588, 6.262], [3.148, 5.538, 12.251], [2.544, 9.824, 8.336], [3.454, 4.271, 7.825], [0.303, 9.179, 12.116], [7.463, 6.754, 8.347], [5.553, 6.442, 11.844], [7.527, 4.814, 13.406], [3.888, 0.28, 6.342], [4.923, 3.544, 5.763], [3.259, 8.709, 9.235], [9.679, 10.195, 7.618], [1.617, 0.392, 15.561], [2.862, 2.139, 21.45], [0.136, 2.131, 21.645], [4.266, 7.381, 21.94], [2.894, 0.382, 23.401], [8.146, 0.383, 23.402], [8.112, 2.319, 19.347], [0.983, 9.47, 18.677], [10.63, 5.628, 21.649], [8.14, 3.882, 23.416], [1.566, 4.009, 19.113], [3.602, 8.347, 17.574], [2.721, 10.147, 13.227], [4.142, 7.395, 19.852], [9.513, 3.878, 21.941], [2.89, 3.88, 23.411], [0.455, 0.376, 23.46], [9.306, 2.369, 17.694], [2.853, 5.625, 21.453], [9.374, 7.424, 19.795], [8.103, 5.625, 21.455], [8.139, 5.624, 19.306], [8.113, 2.141, 21.455], [0.136, 9.126, 21.642], [6.34, 9.288, 18.107], [1.619, 7.253, 19.659], [1.604, 2.13, 23.033], [8.143, 7.379, 23.406], [7.729, 2.897, 11.568], [5.701, 7.385, 23.47], [2.6, 2.122, 15.938], [1.289, 9.231, 14.238], [4.478, 5.653, 14.957], [9.328, 3.907, 19.83], [4.266, 3.882, 21.94], [6.855, 2.134, 23.037], [5.382, 9.13, 21.649], [4.084, 3.844, 19.769], [8.833, 0.364, 19.642], [1.732, 6.088, 17.356], [4.246, 5.627, 17.84], [0.558, 8.393, 16.297], [7.841, 0.451, 16.21], [0.451, 7.379, 23.465], [6.406, 5.727, 15.508], [5.706, 0.382, 23.463], [9.518, 7.377, 21.938], [5.699, 3.882, 23.469], [7.98, 9.003, 19.324], [4.272, 0.384, 21.937], [2.891, 7.378, 23.408], [6.85, 5.631, 23.041], [5.387, 2.134, 21.648], [5.511, 3.865, 18.083], [5.379, 5.633, 21.654], [2.788, 9.047, 19.312], [2.86, 9.129, 21.452], [2.741, 5.62, 19.251], [0.309, 7.459, 18.152], [5.654, 7.575, 16.17], [1.602, 9.126, 23.033], [9.674, 5.666, 17.886], [8.112, 9.129, 21.453], [2.804, 2.277, 19.218], [0.448, 3.877, 23.467], [9.523, 0.378, 21.935], [6.853, 9.13, 23.035], [3.593, 0.408, 19.687], [6.224, 3.838, 16.092], [1.599, 5.626, 23.037], [8.352, 6.309, 15.367], [5.457, 7.382, 18.273], [6.882, 7.292, 19.69], [4.781, -0.12, 15.024], [3.31, 6.82, 16.029], [7.759, 2.466, 15.964], [7.45, 8.861, 14.497], [0.215, 3.901, 17.394], [6.833, 4.017, 19.588], [8.752, 9.284, 12.834], [8.127, 7.414, 12.141], [2.509, 7.714, 14.553], [1.423, 1.869, 17.799], [10.249, 7.483, 14.002], [6.307, 9.651, 15.965], [8.934, 8.604, 17.588], [3.923, 2.561, 17.5], [9.149, 8.085, 15.536], [9.789, 9.936, 14.49], [9.724, 5.218, 13.806], [10.339, 0.234, 17.101], [0.641, 6.678, 11.573], [6.724, 5.708, 17.668], [6.688, 2.161, 17.961], [7.052, 2.256, 14.067]]}, "notes_on_the_results": {"known_limit": "Where our DFT code holds a lanthanide's 4f shell in the core, it uses pslibrary's PAW files with an added f projector. That projector was set by agreement with VASP, so a repeat in VASP isn't wholly independent. "}, "run_times": ["melt and quench of 2 cells with the learned potential PET-MAD, 64 runs (167 atoms): 2,138 to 7,939 s each on 4 vCPUs (AMD EPYC, Intel Xeon).", "r²SCAN relaxation in our DFT code, 128 runs (167 atoms): 136 to 1,283 s each on 16 vCPUs (AMD EPYC, Intel Xeon).", "HSE06 single point in our DFT code, 4 runs (167 atoms): 531 to 1,352 s each on 16 vCPUs (AMD EPYC, Intel Xeon)."]}